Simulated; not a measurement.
{"formula": "Cs3Bi2I6Cl3", "space_group": "P-3m1", "property": "relaxed structure and ground state", "method": {"name": "HSEsol", "program": "dft", "in_general": "The crystal is relaxed with density functional theory in a plane-wave PAW code, using HSEsol, a hybrid of PBEsol with a quarter of exact exchange at short range, with spin. DFT starts from a learned potential's guess (PET-MAD or PET-OMat) where that lies near the starting structure, and from the starting structure too where the guess goes far. A few collinear magnetic orders are tried wherever a moment survives, and the relaxation keeps the starting symmetry unless such an order lowers it. All this is at 0 K, for perfectly ordered crystals, without zero-point energy, spin–orbit coupling, a Hubbard U or long-range dispersion forces. Here r²SCAN relaxes each crystal first and searches its magnetic orders. HSEsol then relaxes it again on a coarser k-mesh, and its energy is corrected to the usual mesh by the change that r²SCAN shows between the two. In HSE06, where we tested it, that leaves an error of about 2 meV per atom in an insulator, and up to 20 in a metal. Where both functionals give a crystal no moments and a gap of over 0.15 eV, and r²SCAN shows that the coarser mesh displaces its structure, that is corrected in the same way.", "caveats": ["Spin–orbit coupling, which is left out, may narrow this gap. In our tests on 266 insulators with bismuth, pooled over methods from PBE and r²SCAN to hybrids and G₀W₀, it took 0.45 eV off the gap in the median, and up to 1.7.", "HSEsol keeps HSE06's screening length, which HSE06's authors chose partly by its agreement with 13 solids' measured band gaps, and this crystal may have been among them."]}, "values": {"volume_Å3_per_atom": 41.36, "density_g_per_cm3": 4.83, "formation_energy_eV_per_atom": -1.223, "band_gap_eV": 2.61, "least_direct_gap_eV": 2.64, "magnetic_order": "none"}, "structure": {"cell": {"a": 8.206, "c": 9.93}, "sites": [["Cs", "1a", 0, 0, 0], ["Cs", "2d", "1/3", "2/3", 0.319], ["Bi", "2d", "1/3", "2/3", 0.8373], ["I", "6i", 0.1639, 0.8361, 0.672], ["Cl", "3e", 0.5, 0, 0]], "relaxed_in": "HSEsol", "starting_structure": "a calculated one, made by putting other elements into a structure from the Materials Project or the Crystallography Open Database and relaxing it with the learned potential PET-OMat", "before_relaxation": {"space_group": "P-3m1", "cell": {"a": 8.418, "c": 10.367}, "sites": [["Cs", "1a", 0, 0, 0], ["Cs", "2d", "1/3", "2/3", 0.3162], ["Bi", "2d", "1/3", "2/3", 0.8423], ["I", "6i", 0.1659, 0.8341, 0.679], ["Cl", "3e", 0.5, 0, 0]]}}, "notes_on_the_results": {"notes": ["Relaxed Cs₃Bi₂I₆Cl₃: space group P-3m1, 14 atoms in the primitive cell, 41.36 Å³ per atom, 4.83 g/cm³", "Neighbours: Cs1 has 6 I at 4.00 Å and 6 Cl at 4.10 Å [CsI₆Cl₆ cuboctahedron]. Cs2 has 3 Cl at 3.96 Å and 9 I (6 at 4.10 and 3 at 4.25 Å) [CsCl₃I₉ cuboctahedron]. Bi has 3 Cl at 2.87 Å and 3 I at 2.91 Å. I has 1 Bi at 2.91 Å and 4 Cs (1 at 4.00, 2 at 4.10 and 1 at 4.25 Å). Cl has 2 Bi at 2.87 Å (180° apart) and 4 Cs (2 at 3.96 and 2 at 4.10 Å).", "Formation energy: −1.223 eV per atom, from bcc Cs (space group Im-3m), rhombohedral Bi (space group R-3m), solid I₂ (space group Cmce) and Cl₂ molecules.", "Magnetism: no moments.", "r²SCAN had relaxed the crystal to 43.54 Å³ per atom.", "Band gap (HSEsol): 2.61 eV, indirect, from a point near k = (0.1, 0.09, 0) to Γ. At their nearest, the two edges' k-points lie 0.15 Å⁻¹ apart. The least direct gap is 2.64 eV, at Γ. Spin–orbit coupling, which is left out, may narrow this gap. In our tests on 266 insulators with bismuth, pooled over methods from PBE and r²SCAN to hybrids and G₀W₀, it took 0.45 eV off the gap in the median, and up to 1.7. On this structure r²SCAN's gap is 2.33 eV, and its least direct gap is 2.36 eV. Here k is in the reciprocal axes of the conventional cell."]}, "run_times": {"this_calculation": ["The learned potential PET-MAD, first guess at the structure, which DFT may not use (14 atoms): 13 s on 4 vCPUs (Intel Xeon).", "r²SCAN single point, 3 runs (14 atoms): from 7 s (18 k-points) to 24 s (18 k-points, spin-polarised) on 4 vCPUs (AMD EPYC), summing to 45 s.", "r²SCAN relaxation (14 atoms, 18 k-points, 7 steps): 41 s on 4 vCPUs (Intel Xeon).", "r²SCAN relaxation (14 atoms, 100 k-points, 2 steps): 11 s on 16 vCPUs (AMD EPYC).", "HSEsol relaxation (14 atoms, 18 k-points, 9 steps): 20 min on 16 vCPUs (Intel Xeon).", "r²SCAN single point with band energies (14 atoms, 18 k-points, bands at 50 k-points): 17 s on 16 vCPUs (Intel Xeon).", "r²SCAN single point with band energies, 3 runs (14 atoms, 18 k-points): from 10 s (bands at 15 k-points) to 12 s (bands at 21 k-points) on 4 vCPUs (AMD EPYC), summing to 33 s.", "HSEsol single point with band energies (14 atoms, 18 k-points, bands at 1 k-point): 1.8 min on 16 vCPUs (Intel Xeon).", "Together these used 6.1 vCPU-hours."]}}